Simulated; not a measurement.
{"formula": "Na2SnO3", "space_group": "C2/c", "property": "Seebeck coefficient against doping and temperature", "of": {"carriers": "holes"}, "method": {"name": "Boltzmann equation at a constant relaxation time, on HSE06's bands with spin–orbit coupling, as our own script fitted them to its levels and r²SCAN's", "program": "The DFT code and BoltzTraP2 26.3.1", "known_error": "In our only tests with gaps over 1 eV in r²SCAN, on three oxides and TiCoSb, whose gaps reach 2.2 eV, it fell short of all 14 measured coefficients, typically by a third."}, "notes": ["BoltzTraP2 interpolated the bands from 199 k-points that symmetry leaves distinct, and misses further points near the edges by about 3 meV.", "Each mass is that of one parabolic band with as many holes and the same conductivity or Seebeck coefficient.", "The values without an axis are for grains of all orientations side by side. In so low a symmetry the axes are the conductivity's principal ones, which are found anew at each doping and temperature.", "While one sign of carrier conducts, the coefficient depends on how the relaxation time changes with energy, and not on its length. The second set of values has scattering in proportion to the density of states, which in doped crystals missed measurements by more, nearly always falling short, and sometimes had the wrong sign.", "Doping only moves the Fermi level in the static crystal's bands, which is crude at 10²¹ per cm³. Phonon drag and polarons are left out, and whether the crystal can be so doped or so heated isn't calculated.", "The remaining notes are on the crystal's structure and ground state.", "The gap in r²SCAN is typically 20 to 30% too narrow, by our tests."], "caution": "Some of these results are doubtful; see the notes after them.", "structure": {"cell": {"a": 5.53, "b": 9.587, "c": 11.031, "beta": 99.8}, "sites": [["Na", "4c", 0.25, 0.25, 0], ["Na", "4e", 0, 0.5853, 0.25], ["Na", "8f", 0.2369, 0.4212, 0.4998], ["Sn", "4e", 0, 0.2511, 0.25], ["Sn", "4e", 0, 0.9184, 0.25], ["O", "8f", 0.0954, 0.0847, 0.1438], ["O", "8f", 0.1472, 0.4009, 0.1431], ["O", "8f", 0.1488, 0.2304, 0.6444]], "relaxed_in": "r²SCAN", "starting_structure": "a calculated one from the Materials Cloud three-dimensional crystals database, as copied in the data set Massive Atomic Diversity"}, "values": {"net_doping_per_cm3": [1e+18, 1e+19, 1e+20, 1e+21], "seebeck_coefficient_microvolt_per_K": {"300 K": [828, 630, 432, 240], "600 K": [912, 714, 515, 318], "900 K": [948, 750, 551, 353]}, "seebeck_coefficient_with_scattering_by_density_of_states_microvolt_per_K": {"300 K": [742, 544, 346, 157], "600 K": [867, 669, 471, 277], "900 K": [935, 737, 539, 343]}, "seebeck_coefficient_by_axis_microvolt_per_K": {"best conducting": {"300 K": [822, 624, 426, 235], "600 K": [911, 713, 514, 318], "900 K": [947, 749, 550, 352]}, "second": {"300 K": [831, 633, 435, 243], "600 K": [919, 721, 523, 326], "900 K": [955, 757, 558, 360]}, "third": {"300 K": [836, 638, 439, 243], "600 K": [902, 704, 506, 307], "900 K": [938, 739, 541, 343]}}, "conductivity_over_relaxation_time_1e18_per_ohm_m_s": {"300 K": [0.0034, 0.034, 0.33, 3.0], "600 K": [0.0018, 0.018, 0.18, 1.8], "900 K": [0.0014, 0.014, 0.14, 1.4]}, "conductivity_over_relaxation_time_by_axis_1e18_per_ohm_m_s": {"best conducting": {"300 K": [0.0042, 0.042, 0.41, 3.7], "600 K": [0.0022, 0.022, 0.22, 2.1], "900 K": [0.0017, 0.017, 0.17, 1.7]}, "second": {"300 K": [0.0035, 0.035, 0.35, 3.2], "600 K": [0.002, 0.02, 0.2, 2.0], "900 K": [0.0016, 0.016, 0.16, 1.6]}, "third": {"300 K": [0.0024, 0.024, 0.24, 2.2], "600 K": [0.0013, 0.013, 0.13, 1.2], "900 K": [0.00094, 0.0094, 0.093, 0.91]}}, "fermi_level_below_the_valence_band_top_eV": {"300 K": [-0.19, -0.13, -0.08, -0.01], "600 K": [-0.45, -0.33, -0.22, -0.09], "900 K": [-0.72, -0.55, -0.37, -0.19]}, "conductivity_mass_in_electron_masses": {"300 K": [8.3, 8.4, 8.4, 9.3], "600 K": [15, 15, 15, 16], "900 K": [20, 20, 20, 20]}, "seebeck_mass_in_electron_masses": {"300 K": [13, 13, 13, 13], "600 K": [13, 13, 13, 13], "900 K": [11, 11, 11, 11]}, "highest_power_factor_over_relaxation_time_1e10_W_per_m_K2_s": {"300 K": 17, "600 K": 18, "900 K": 17}, "doping_at_that_power_factor_per_cm3": {"300 K": 1e+21, "600 K": 1e+21, "900 K": 1e+21}, "seebeck_coefficient_at_that_power_factor_microvolt_per_K": {"300 K": 240, "600 K": 318, "900 K": 353}, "gap_of_these_bands_eV": 4.38}, "ground_state": {"method": "r²SCAN", "program": "dft", "energy_above_hull_meV_per_atom": 0, "magnetic_order": "none"}, "notes_on_the_results": {"notes": ["The holes are so heavy that they may hop rather than move in bands, which the calculation assumes.", "The bands are r²SCAN's, corrected by a fit to HSE06's own levels at 48 k-points. Near the edges the fit misses a point that is left out of it by about 10 meV, on average.", "The bands have a gap of 4.38 eV, against a gap of 3.43 eV in r²SCAN with spin–orbit coupling.", "Within 0.3 eV of their top, the valence bands have maxima at a point near k = (0.24, 0, 0.25) (2 valleys), at a point near k = (0.13, 0.42, −0.36) (4 valleys), at the zone-boundary point k = (0, 1, 0) (one valley, 0.01 eV lower), at a point near k = (0.18, 0.99, 0.06) (2 valleys, 0.03 eV lower) and further off at other points. Here k is in the reciprocal axes of the conventional cell. Near the valence band's top the fit misses one of HSE06's own levels by 44 meV, so a valley there may be only the fit's, and the holes' masses and coefficients may be well off. Valleys with a barrier of under 15 meV between them count as one.", "The highest power factor is sought among the dopings of 10¹⁷ to 10²¹ per cm³ that give the coefficient the carriers' own sign, and leave the Fermi level within 0.5 eV of the gap. At 300, 600 and 900 K it is still rising at one of those limits."]}, "run_times": {"this_property": ["r²SCAN+SOC single point with band energies, 6 runs (24 atoms, 32 k-points): from 17 s (bands at 6 k-points) to 45 s (bands at 44 k-points) on 16 vCPUs, summing to 2.6 min.", "Gaussian-process model of a hybrid's correction to the bands, 4 runs: 2 to 3 s each on 4 vCPUs (AMD EPYC), summing to 9 s.", "HSE06+SOC single point with band energies, 4 runs (24 atoms, 12 k-points, light settings): from 64 s (bands at 9 k-points) to 2.0 min (bands at 12 k-points) on 32 vCPUs, summing to 6.3 min.", "BoltzTraP2, band interpolation and Boltzmann transport (24 atoms, 22 bands, 199 irreducible k-points): 8 s on 4 vCPUs (AMD EPYC).", "BoltzTraP2, band interpolation and search for valleys (24 atoms, 22 bands, 199 irreducible k-points): 4 s on 4 vCPUs (AMD EPYC).", "Together these used 4.1 vCPU-hours."]}}